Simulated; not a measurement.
{"step": "MoCp(CO)2(NO)* → Mo(cyclo[CCHCHCHCH])(CO)2(NO)* + H*", "covered_by": "(Cp)*, 2 in the cell, or 1.1 a nm²", "abbreviations": {"Cp": "cyclopentadienyl, C5H5"}, "face": "Mo(110)", "about": "Part of a network of reactions for the thermal atomic layer deposition of Mo on itself. The slab was cut from the crystal at rev-vdW-DF2's lattice (a = 3.149 Å), and is 6.7 Å thick, with its lowest 50% of atoms held. In rev-vdW-DF2's tests of this slab with Cl, CO and an adatom, a finer k-mesh than the energies' moved an energy of adsorption by up to 0.03 eV (1.5%), a wider cell (where the site was the same) by 0.02 eV (0.8%), and more held layers by 0.02 eV (0.9%), where the percentages are of those energies' mean size. ", "method": "Plane-wave PAW DFT in our DFT code. rev-vdW-DF2 made the structures and vibrations, from starts that learned potentials proposed, and r²SCAN+rVV10, optB88-vdW and RPBE are single points on those structures. optB88-vdW is close kin to rev-vdW-DF2, so their agreement shows little. RPBE has no dispersion, so it binds large fragments too weakly, to the slab and to each other. A star marks what is adsorbed. Energies are electronic, with no zero-point energy unless they say so. PET-MAD ran with D3 dispersion. The slab is Mo100, with its lowest 50 atoms held, in a cell of 1.75 nm² by 25 Å, with a dipole correction. Its k-mesh is 2×2 shifted for structures and 3×3 for energies, which are extrapolated from a Gaussian smearing of 0.2 eV. Each energy had a search for lower electronic states. rev-vdW-DF2's also tested for a magnet, and the other methods have spin only where it found one. In a bond or a structure the slab's atoms are marked (s) and the layer's (l), and z is from the slab's highest atom under the layer alone. Atoms count as bonded within 1.22 times the sum of their covalent radii plus 0.1 Å, and hollows of different stacking aren't told apart. Wavenumbers are with the slab held still, so by the reduced mass the stretch of a bond to one of its atoms is too low, by up to about half where that atom is much the lighter. The layer is held still too, so the stretch of a heavy atom's bond to one of its light atoms can be several times too low. The layer's copies are spectators, and whatever the equation names is added to them. Every structure has that same count, which stay whole on the slab but are arranged anew, and its energy is taken against the layer alone, as its own search arranged it, which needn't be the lowest way. What is added can squeeze the spectators into the rest of a small cell, which can cost more than on a wide face at this coverage. Only a metal atom that is added, bare or in a complex, may bond to spectators, and not if one of its ligands is their like. Any other bond to one counts as another species, and so as another step. Whether such a layer would form, or last at a process's temperature, isn't tested here. Each reactant and product is at its lowest found, in a cell of its own with the whole layer. But MoCp(CO)2(NO)* was sought by landing the free molecule, so a lower form may lie behind a barrier. A path may pass through such a form, and the values still count from the given one.", "the_layer_alone_in_rev-vdW-DF2": {"copies_by_their_bonds": {"C to 1 Mo; C to 2 Mo (×4)": 2}}, "search": "The learned potential PET-MAD began 18 scans and 40 guesses with the bonds half made, tried tops in 80 further arrangements of the spectators, and refined the lowest. DFT tried 3 of its lowest paths, and a lower one may exist. Moves between sites, of the spectators too, are taken to be faster than the step.", "known_errors": ["Against 15 barriers of small molecules on Ru, Rh, Ir and NiAl, derived from measurements (three are those of functionals that match molecular beams, one of them RPBE), the mean absolute error was 0.41 eV (46% of the mean size) in rev-vdW-DF2, 0.50 (55%) in r²SCAN+rVV10, 0.35 (39%) in optB88-vdW and 0.16 (18%) in RPBE. On average rev-vdW-DF2 put the 7 from the gas 0.56 eV (77%) too low, the 5 splittings on the surface 0.29 eV (31%) too low and the 3 recombinations 0.28 eV (22%) too high. In rev-vdW-DF2, 29 differences between them of over 0.2 eV (0.87 on average) were 58% off, and 86% had the right sign. So rev-vdW-DF2 missed our pass mark (0.2 eV and 25%, with differences under 50% off and 85% right in sign). RPBE met it. Trends between faces are barely tested. No measured case had a halogen, a precursor or a large ligand, or was on Mo or a silicide.", "In all 26 whole reactions that were checked against tabulated enthalpies (of metal halides, carbonyls and RuO₄), all four methods put the way from the gaseous precursor to the film too far uphill, by a mean 1.6 to 1.9 eV a molecule (47% to 57% of the mean size). Their spread doesn't show this error, and how it's shared among the steps is unknown.", "That check is of clean faces. Among spectators only two values were checked, water's binding among O on Ru and CO's barrier to burning among O on Rh (with 0.44 of a layer, against the measured 0.5), and the mean absolute error was 0.18 eV (20% of the mean size) in rev-vdW-DF2, 0.33 (37%) in r²SCAN+rVV10, 0.18 (21%) in optB88-vdW and 0.27 (30%) in RPBE. These are too few for a pass.", "A lower arrangement may exist. A fragment that is no step's reactant has seldom had such a start.", "Of 161 random states and tops on covered faces, a search twice as long from another seed found one lower by over 0.1 eV for 29 (18%), by 1.12 eV at most, and only a higher one for 25. It found one for 1 of the 2 that had none.", "In 14 random cases with no spin in the narrower cells, VASP's r²SCAN+rVV10 gave the saddles' heights over their two ends within 0.008 eV of this program's on average (1.0% of their mean size), and 0.04 eV at worst."], "outcome": "The top is a saddle that was converged on DFT's forces, with a negative curvature along its mode. DFT relaxations from its two sides gave the structures before and after it. Those could stop at 0.05 eV/Å, so either may be a shelf and no true minimum.", "top_above_the_reactants_eV": {"covered": {"r²SCAN+rVV10": 2.25, "optB88-vdW": 2.25, "RPBE": 2.42}}, "top_above_the_free_molecule_eV": {"covered": {"r²SCAN+rVV10": -4.63, "optB88-vdW": -3.82, "RPBE": -0.99, "signs": "agree"}, "clean": {"rev-vdW-DF2": -4.14, "r²SCAN+rVV10": -4.71, "optB88-vdW": -3.92, "RPBE": -1.19}}, "rise_of_the_top_from_the_clean_face_eV": {"r²SCAN+rVV10": 0.09, "optB88-vdW": 0.1, "RPBE": 0.2, "signs": "agree"}, "entrance": "PET-MAD pressed the molecule through the layer onto the slab and lifted it off in several ways, and DFT relaxed only the highest point of the lowest one or two, with the height of its centre held and springs that keep its bonds from stretching far, which can raise it. A point whose layer then moved by over 0.8 Å is passed over, so the easiest way in may be lower. It lay 4.4 Å from the slab, and at -0.33 eV against the free molecule in rev-vdW-DF2. So no clear barrier over the gas was seen, but the potential may hide one further in.", "rates": {"about": "By transition-state theory, at kT/h over the highest in free energy of the top and the two sides, with no tunnelling, diffusion or count of equivalent paths. Where two fragments meet, a constant is per site, and is to be multiplied by both coverages. The adsorbate's atoms vibrate harmonically on a rigid slab, with imaginary modes and those under 50 cm⁻¹ raised to that, which understates the entropy of what is loosely bound. They leave out the layer's own vibrations and the entropy of its arrangements. The products apart have no energy here, so no rise to them is counted.", "°C": [200, 300, 400], "forward": {"rev-vdW-DF2_zero_point_change_to_the_top_eV": -0.18, "rev-vdW-DF2_prefactor_over_the_top_at_300_°C_per_s": "1.8e+12", "log10_rate_constant_per_s": {"rev-vdW-DF2": [-9.4, -5.6, -2.9], "r²SCAN+rVV10": [-9.8, -5.9, -3.2], "optB88-vdW": [-9.9, -6.0, -3.2], "RPBE": [-11.7, -7.4, -4.4], "range": [2.3, 1.8, 1.5], "range_without_RPBE": [0.5, 0.4, 0.3]}}, "from_the_gas": {"about": "Of an ideal gas that is trapped at every collision, and then either leaves or takes this step, on 15 sites a nm². It assumes a free way to where the path begins, which may be a ready hole in the layer, so the real chance may be orders of magnitude lower.", "collisions_per_site_and_s_at_10_Pa": [5100.0, 4700.0, 4300.0], "log10_chance_per_collision_if_the_way_in_is_free": {"rev-vdW-DF2": [0.0, 0.0, 0.0], "r²SCAN+rVV10": [0.0, 0.0, 0.0], "optB88-vdW": [0.0, 0.0, 0.0], "RPBE": [0.0, 0.0, -0.1], "range": [0.0, 0.0, 0.1], "range_without_RPBE": [0.0, 0.0, 0.0]}}}, "in_rev-vdW-DF2": {"apart": {"MoCp(CO)2(NO)*": "Mo to 3 Mo; C to 3 Mo (×2); O to 2 Mo (×2); O to 1 Mo; N to 3 Mo"}, "along_the_path": {"before": {"eV_against_the_top_on_the_structures_mesh": -1.26, "parting_C4–H5_Å": 1.09, "bonded": "Mo to 3 Mo; C to 3 Mo; O to 2 Mo (×2); C to 2 Mo; N to 2 Mo"}, "top": {"eV_against_the_top_on_the_structures_mesh": 0.0, "parting_C4–H5_Å": 1.57, "bonded": "Mo to 3 Mo; C to 1 Mo; H to 2 Mo; C to 3 Mo; O to 3 Mo; C to 2 Mo; N to 2 Mo; O to 2 Mo"}, "after": {"eV_against_the_top_on_the_structures_mesh": -0.33, "parting_C4–H5_Å": 2.23, "bonded": "Mo to 3 Mo; C to 1 Mo; H to 3 Mo; C to 3 Mo; O to 3 Mo; C to 2 Mo; N to 2 Mo; O to 2 Mo"}}, "at_the_top": {"bonds_to_the_slab_Å": {"Mo1–Mo(s)": [2.81, 2.84, 2.9], "C4–Mo(s)": [2.29], "H5–Mo(s)": [1.84, 2.04], "C12–Mo(s)": [2.11, 2.25, 2.32], "O13–Mo(s)": [2.18, 2.23, 2.38], "C14–Mo(s)": [2.02, 2.35], "N16–Mo(s)": [2.06, 2.1], "O17–Mo(s)": [2.15, 2.15]}, "own_bonds_Å": {"Mo1–C2": 2.27, "Mo1–C4": 2.15, "C2–C4": 1.45, "Mo1–C6": 2.32, "C4–C6": 1.46, "Mo1–C8": 2.42, "C6–C8": 1.42, "Mo1–C10": 2.4, "C2–C10": 1.43, "C8–C10": 1.42, "Mo1–C12": 2.04, "C12–O13": 1.39, "Mo1–O15": 2.22, "C14–O15": 1.25, "Mo1–N16": 2.11, "N16–O17": 1.44}, "bader_charge_e": -3.14, "bader_charges_e": {"Mo1": 1.33, "C2": -0.14, "C4": -0.35, "C10": -0.13, "C12": -0.3, "O13": -1.1, "C14": 0.24, "O15": -1.16, "N16": -0.7, "O17": -0.71}, "work_function_eV": {"the_layer_alone": 4.06, "with_it": 3.78}, "wavenumbers_cm-1": "838i 86 102 119 148 172 172 199 210 246 256 286 322 353 372 387 399 403 404 414 444 456 478 511 581 592 638 669 724 774 801 808 827 852 891 942 986 1024 1046 1093 1167 1274 1325 1382 1391 1437 1516 3080 3126 3146 3156", "to_the_nearest_spectators_Å": ["H5–C(l) 2.63", "H3–H(l) 3.00"], "structure_Å": "Mo1 0.00 0.00 2.32; C2 -0.34 -2.13 3.03; H3 -1.07 -2.76 2.52; C4 1.01 -1.89 2.57; H5 1.47 -2.92 1.47; C6 1.63 -1.05 3.59; H7 2.65 -0.68 3.58; C8 0.64 -0.70 4.54; H9 0.79 -0.03 5.38; C10 -0.57 -1.37 4.21; H11 -1.51 -1.30 4.75; C12 1.74 0.47 1.37; O13 2.97 -0.16 1.40; C14 -0.42 2.62 1.64; O15 -0.42 2.13 2.79; N16 -1.94 0.11 1.50; O17 -2.74 -1.09 1.62; Mo(s) -1.28 -1.25 0.05; Mo(s) 1.32 -1.49 0.33; Mo(s) 0.53 1.37 -0.11; Mo(s) 2.42 -3.95 -0.01; Mo(s) 3.26 1.39 -0.12; Mo(s) 4.17 -1.25 -0.13; Mo(s) -0.47 3.80 0.01; Mo(s) -2.38 1.37 -0.07; Mo(s) -4.09 -1.16 -0.06; C(l) 2.81 -5.09 2.10; H(l) -1.73 -5.68 2.76"}}, "doubts": ["Some of these results are doubtful; see the notes after them."], "notes_on_the_results": {"doubts": ["On PET-MAD 12 of 56 starts of MoCp(CO)2(NO)* broke up, so it may split where it reaches the slab, as most of those starts put it in a ready hole in the layer. Its state is only the lowest that stayed whole."]}, "run_times": ["a search for a fragment's layers with the learned potential PET-MAD (190 atoms): 2,971 s on 16 vCPUs (AMD EPYC).", "anneals by molecular dynamics, and relaxations with a learned potential, and not DFT (120 atoms): 97 s on one shared H100.", "relaxations with a learned potential, and not DFT (120 atoms): 1 s on one shared H100.", "rev-vdW-DF2 relaxation of a slab in our DFT code, 5 runs (120 atoms): 166 to 527 s each on 16 vCPUs (AMD EPYC, Intel Xeon).", "rev-vdW-DF2 single point on a slab in our DFT code, with a search for lower electronic states, 2 runs (120 atoms): 59 to 611 s each on 16 vCPUs (AMD EPYC).", "a search for a fragment's poses with the learned potential PET-MAD (117 atoms): 1,291 s on 16 vCPUs (AMD EPYC).", "a search for a step's saddles with the learned potential PET-MAD, 2 runs (117 to 137 atoms): 2,577 to 3,445 s each on 16 vCPUs (AMD EPYC, Intel Xeon).", "a search for a fragment's poses among spectators with the learned potential PET-MAD (137 atoms): 2,029 s on 16 vCPUs (AMD EPYC).", "rev-vdW-DF2 search for a saddle and its ends in our DFT code, with the learned potential PET-MAD choosing the steps (137 atoms): 3,081 s on 16 vCPUs (AMD EPYC).", "r²SCAN+rVV10 single point on a slab in our DFT code, with a search for lower electronic states, 2 runs (120 to 137 atoms): 259 to 314 s each on 16 vCPUs (AMD EPYC).", "optB88-vdW single point on a slab in our DFT code, with a search for lower electronic states, 2 runs (120 to 137 atoms): 110 to 145 s each on 16 vCPUs (AMD EPYC).", "RPBE single point on a slab in our DFT code, with a search for lower electronic states, 2 runs (120 to 137 atoms): 79 to 252 s each on 16 vCPUs (AMD EPYC, Intel Xeon).", "a run of our DFT code that needed more memory (137 atoms): 420 s on 16 vCPUs (Intel Xeon).", "rev-vdW-DF2 single point on a slab in our DFT code, with a search for lower electronic states (137 atoms): 582 s on 32 vCPUs (AMD EPYC).", "rev-vdW-DF2 force constants of an adsorbate by finite differences in our DFT code, 3 runs (137 atoms): 1,385 to 2,779 s each on 16 vCPUs (AMD EPYC, Intel Xeon)."]}